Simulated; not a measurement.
{"material": "amorphous SiO₂/largely crystalline HfO₂ with an oxide layer of 75% W and 25% Rb", "family": "dipole layers between amorphous silica and largely crystalline hafnia", "design": {"dopant": "W", "codopant": "Rb", "share": 25}, "added_cations_1e14_per_cm2": {"Rb": 1.81, "W": 5.44}, "method": "Learned potentials made this structure. NEP89 quenched the two films, and PET-MAD relaxed them, and then, with every mass set to 25 u, melted the middle of the stack at 5000 K, held it at 3200 K for 4.5 ps, cooled it to 1400 K in 9 ps and then to 100 K, and relaxed it. r²SCAN at 500 eV (PAW, Γ point, dipole correction) then relaxed it for up to 12 steps, towards 0.12 eV/Å. Atoms tagged 0 stayed where the potentials put them, and those tagged 2 moved as one body. The undoped stacks' and crystalline oxides' values were calculated beforehand in the DFT code, with the same PAW files. A threshold shift is the vacuum step of a blank, which is the same stack with a layer of HfO₂, less this stack's.", "check_against_measurements": "This method missed its check: for six elements, differences between mean shifts were 0.32 V off, where 0.25 was allowed and predicting no change gives 0.44. That supports a large change's direction, and not its size. The other quantities are unchecked. No measured shift was compared for Rb. No measured shift was compared for W.", "limits": "There is no silicon channel, gate metal or fixed charge, and the layer was put at the interface by hand. The potentials have no explicit long-range electrostatics. PET-MAD's energies favour large dipoles more than r²SCAN's do, so it probably exaggerates differences between layers. The slab's free faces can set its gap. The melt's height is fixed by an assumed volume for each oxide, which the added thickness mostly repeats.", "note": "This is one small glass. Its step scatters from glass to glass by 0.6 to 1.2 V, depending on the layer, so only the mean of many is a prediction. A state's shares are as the DFT code divides it among the atoms, and another division would give other shares.", "zero_of_the_shifts": "The blank only adds HfO₂ to HfO₂, which should shift nothing, yet its vacuum step lies 0.26 ± 0.05 V from that of the stack with no layer, for an unknown cause. So the zero of these shifts is unsure by about that much, and those from the blank were mostly more negative than the measured ones.", "threshold_shift_of_all_cells_V": {"mean": -0.943, "standard_error": 0.091, "cells": 125, "mean_from_the_stack_with_no_layer": -0.665}, "r2SCAN": {"vacuum_step_hafnia_less_silica_eV": -0.792, "slab_gap_eV": 2.083, "highest_filled_state_shares": {"Si": 0.0, "O": 0.95, "Hf": 0.05, "W": 0.0, "Rb": 0.0}, "lowest_empty_state_shares": {"Si": 0.01, "O": 0.37, "Hf": 0.01, "W": 0.62, "Rb": 0.0}, "threshold_shift_V": -0.813, "largest_force_left_eV_per_angstrom": 0.117, "dopants": {"Rb": {"effective_coordination_number": 6.39, "oxygen_bond_angstrom": 2.992, "share_of_its_oxygens_on_Si": 0.8, "share_of_its_oxygens_on_Hf": 0.07}, "W": {"effective_coordination_number": 4.23, "oxygen_bond_angstrom": 1.811, "share_of_its_oxygens_on_Si": 0.26, "share_of_its_oxygens_on_Hf": 0.35}}, "Si_O_Si_bridges": 45, "oxygens_on_one_Si": 7, "O_O_bonds": 0}, "structure_from_the_learned_potentials": {"cell_angstrom": [10.5, 10.5, 31.0], "elements": "Si Si O O Si O O Si O Si Si Si O O O O Si Si O O O O Si O O O O O Si O Si O O O O O Si O Si O Si O O O O O O O O O Si O Si Si Si Si O Si O O O O O Si Si O O O O O O Si O Hf O Hf O O O O O O O O O Hf O Hf Hf O O O O O O Hf Hf O Hf Hf O O O O O O Hf Hf O Hf Hf Hf O O Hf O Hf O O Hf O Hf O O Hf Hf O Hf O O O O O O Hf O O O O Hf O Hf O O W O W O O O O O O Rb O O W W O W W O O O O O O O O Rb O", "tags": "011000010001101000101101010110100101011010111000000101110001111011010101222121111121211212211212111121122221112122212222222212112221112211221111111111111111111111111111111", "positions_angstrom": [[4.136, 7.156, 6.631], [7.084, 3.682, 13.109], [7.529, 3.561, 11.549], [8.192, 3.64, 8.949], [0.783, 10.255, 6.283], [3.46, 0.611, 9.315], [5.888, 6.121, 8.85], [2.816, 6.471, 11.033], [10.328, 5.417, 8.228], [1.398, 2.364, 6.777], [1.23, 7.497, 6.202], [8.428, 1.133, 13.753], [1.034, 9.278, 12.559], [1.045, 3.868, 6.353], [2.839, 2.523, 10.762], [9.166, 0.664, 9.148], [3.33, 0.616, 7.708], [4.938, 7.411, 9.246], [4.876, 0.563, 14.256], [4.761, 0.127, 7.169], [5.653, 3.041, 13.549], [0.598, 3.942, 18.088], [5.347, 4.935, 7.828], [4.687, 0.283, 11.686], [4.253, 4.158, 8.737], [7.479, 7.211, 11.771], [7.31, 9.97, 7.384], [1.503, 6.491, 10.08], [10.306, 10.124, 11.822], [4.71, 5.647, 6.512], [8.685, 3.992, 10.451], [0.608, 2.029, 8.158], [0.932, 1.259, 5.648], [0.564, 0.559, 10.693], [3.703, 7.352, 8.19], [3.453, 4.964, 11.134], [5.804, 9.42, 7.452], [5.155, 2.574, 10.481], [9.076, 7.274, 11.216], [8.168, 1.87, 7.003], [10.395, 1.61, 9.611], [9.794, 10.191, 6.879], [8.762, 0.639, 15.306], [7.15, 0.433, 13.039], [2.308, 6.934, 12.519], [0.265, 6.257, 5.759], [1.03, 7.616, 7.832], [5.348, 8.243, 6.384], [2.071, 10.156, 7.301], [5.714, 8.797, 8.956], [7.937, 3.423, 7.376], [9.981, 2.927, 10.512], [8.584, 0.428, 7.626], [4.048, 1.345, 10.63], [3.937, 3.685, 10.259], [0.952, 7.708, 13.001], [6.418, 3.913, 7.199], [10.377, 4.962, 6.666], [2.784, 7.264, 5.774], [4.142, 7.366, 10.663], [9.076, 5.5, 10.798], [9.574, 7.596, 9.665], [4.946, 2.352, 16.098], [0.256, 6.779, 8.997], [5.613, 10.374, 12.993], [9.766, 0.738, 12.928], [2.973, 2.084, 7.078], [9.171, 9.043, 11.518], [0.846, 8.879, 5.432], [10.187, 6.931, 12.41], [8.918, 4.305, 6.421], [4.561, 2.202, 14.471], [3.544, 0.287, 25.504], [10.164, 7.284, 24.04], [6.03, 2.035, 23.74], [8.54, 5.54, 21.446], [6.027, 5.534, 23.748], [4.642, 7.252, 21.911], [5.959, 7.388, 18.028], [7.355, 3.82, 21.757], [4.661, 5.563, 19.957], [2.107, 7.222, 21.516], [0.778, 9.033, 23.748], [10.026, 5.527, 20.058], [0.776, 5.535, 23.754], [0.596, 7.36, 20.125], [9.726, 2.024, 19.988], [2.251, 2.035, 25.132], [6.0, 0.1, 20.102], [8.792, 3.784, 25.509], [8.753, 2.04, 23.545], [7.386, 7.25, 21.725], [9.921, 0.231, 21.869], [3.506, 2.042, 23.548], [7.39, 0.232, 21.666], [10.163, 3.785, 24.037], [3.192, 2.068, 21.372], [2.073, 5.609, 19.477], [0.489, 3.637, 20.21], [8.368, 2.021, 21.46], [6.028, 9.034, 23.745], [5.778, 4.761, 17.171], [9.856, 3.744, 21.917], [3.504, 9.033, 23.552], [3.542, 3.784, 25.507], [8.75, 5.534, 23.552], [2.25, 5.533, 25.137], [3.213, 9.038, 21.378], [5.7, 8.74, 13.134], [8.523, 8.997, 21.441], [2.249, 9.033, 25.136], [0.611, 0.267, 20.197], [8.792, 0.287, 25.499], [8.791, 7.284, 25.51], [7.499, 9.033, 25.133], [9.927, 7.328, 21.874], [10.167, 0.285, 24.032], [6.351, 3.783, 25.558], [3.501, 5.534, 23.55], [7.5, 2.035, 25.129], [3.541, 7.284, 25.505], [4.916, 0.285, 24.034], [6.353, 0.286, 25.558], [1.101, 3.783, 25.564], [3.294, 5.558, 21.414], [7.498, 5.533, 25.135], [1.26, 5.48, 15.973], [5.948, 3.901, 20.294], [1.104, 0.286, 25.558], [1.101, 7.287, 25.568], [6.35, 7.285, 25.561], [9.101, 5.959, 15.993], [4.65, 0.46, 21.662], [2.119, 0.297, 21.675], [4.913, 3.784, 24.033], [8.753, 9.031, 23.55], [4.638, 3.756, 21.88], [7.128, 8.947, 19.931], [0.779, 2.036, 23.745], [4.913, 7.282, 24.034], [4.284, 2.629, 19.543], [5.948, 7.265, 20.238], [7.164, 5.512, 19.893], [2.086, 3.878, 21.519], [5.218, 6.348, 16.817], [7.045, 5.274, 13.523], [9.148, 10.331, 16.947], [8.222, 2.746, 13.871], [0.825, 7.709, 14.635], [5.615, 6.858, 15.072], [1.743, 1.979, 19.904], [9.587, 8.613, 16.542], [1.811, 9.085, 19.85], [1.072, 3.682, 12.897], [3.444, 6.415, 17.093], [0.024, 0.431, 17.847], [6.782, 7.19, 13.497], [4.148, 1.949, 17.727], [8.088, 7.867, 14.307], [10.494, 6.909, 16.164], [1.942, 5.041, 17.701], [7.772, 10.498, 17.942], [2.706, 1.109, 17.391], [5.2, 0.598, 18.22], [9.832, 8.988, 19.876], [4.633, 8.957, 19.998], [3.188, 3.815, 17.52], [3.058, 2.488, 14.193], [6.825, 2.063, 19.995], [2.09, 10.477, 14.987], [0.607, 6.932, 17.897]]}, "structure_after_r2SCAN": {"cell_angstrom": [10.5, 10.5, 31.0], "elements": "Si Si O O Si O O Si O Si Si Si O O O O Si Si O O O O Si O O O O O Si O Si O O O O O Si O Si O Si O O O O O O O O O Si O Si Si Si Si O Si O O O O O Si Si O O O O O O Si O Hf O Hf O O O O O O O O O Hf O Hf Hf O O O O O O Hf Hf O Hf Hf O O O O O O Hf Hf O Hf Hf Hf O O Hf O Hf O O Hf O Hf O O Hf Hf O Hf O O O O O O Hf O O O O Hf O Hf O O W O W O O O O O O Rb O O W W O W W O O O O O O O O Rb O", "tags": "011000010001101000101101010110100101011010111000000101110001111011010101222121111121211212211212111121122221112122212222222212112221112211221111111111111111111111111111111", "positions_angstrom": [[4.136, 7.156, 6.631], [7.17, 3.684, 13.01], [7.61, 3.551, 11.467], [8.192, 3.64, 8.949], [0.783, 10.255, 6.283], [3.46, 0.611, 9.315], [5.888, 6.121, 8.85], [2.83, 6.463, 11.023], [10.328, 5.417, 8.228], [1.398, 2.364, 6.777], [1.23, 7.497, 6.202], [8.492, 1.118, 13.682], [1.137, 9.296, 12.378], [1.045, 3.868, 6.353], [2.888, 2.502, 10.784], [9.166, 0.664, 9.148], [3.33, 0.616, 7.708], [4.938, 7.411, 9.246], [4.938, 0.623, 14.168], [4.761, 0.127, 7.169], [5.704, 3.066, 13.279], [0.629, 4.158, 17.743], [5.347, 4.935, 7.828], [4.769, 0.245, 11.626], [4.253, 4.158, 8.737], [7.516, 7.236, 11.728], [7.31, 9.97, 7.384], [1.51, 6.489, 10.076], [10.363, 10.137, 11.74], [4.71, 5.647, 6.512], [8.756, 4.015, 10.409], [0.608, 2.029, 8.158], [0.932, 1.259, 5.648], [0.611, 0.565, 10.615], [3.703, 7.352, 8.19], [3.469, 4.957, 11.119], [5.804, 9.42, 7.452], [5.191, 2.561, 10.425], [9.11, 7.298, 11.187], [8.168, 1.87, 7.003], [10.402, 1.617, 9.589], [9.794, 10.191, 6.879], [8.841, 0.628, 15.227], [7.224, 0.387, 12.99], [2.338, 6.925, 12.516], [0.265, 6.257, 5.759], [1.03, 7.616, 7.832], [5.348, 8.243, 6.384], [2.071, 10.156, 7.301], [5.714, 8.797, 8.956], [7.937, 3.423, 7.376], [10.042, 2.953, 10.474], [8.584, 0.428, 7.626], [4.098, 1.331, 10.614], [3.958, 3.668, 10.257], [0.998, 7.769, 12.918], [6.418, 3.913, 7.199], [10.377, 4.962, 6.666], [2.784, 7.264, 5.774], [4.152, 7.362, 10.663], [9.142, 5.518, 10.766], [9.566, 7.614, 9.624], [5.108, 2.63, 15.78], [0.256, 6.779, 8.997], [5.676, 10.356, 12.957], [9.834, 0.741, 12.855], [2.973, 2.084, 7.078], [9.213, 9.061, 11.486], [0.846, 8.879, 5.432], [10.233, 6.957, 12.368], [8.918, 4.305, 6.421], [4.627, 2.276, 14.239], [3.713, 0.633, 25.149], [10.333, 7.63, 23.685], [6.199, 2.381, 23.385], [8.701, 5.889, 21.102], [6.197, 5.88, 23.392], [4.786, 7.598, 21.573], [6.126, 7.602, 17.726], [7.519, 4.189, 21.346], [4.809, 5.954, 19.595], [2.286, 7.514, 21.072], [0.948, 9.379, 23.393], [10.209, 5.88, 19.738], [0.946, 5.881, 23.398], [0.736, 7.732, 19.778], [9.906, 2.366, 19.658], [2.42, 2.382, 24.777], [6.196, 0.433, 19.764], [8.962, 4.13, 25.154], [8.922, 2.386, 23.19], [7.556, 7.602, 21.443], [10.107, 0.542, 21.518], [3.675, 2.388, 23.193], [7.575, 0.58, 21.306], [10.333, 4.131, 23.682], [3.377, 2.408, 21.05], [2.253, 5.57, 19.169], [0.692, 3.999, 19.917], [8.524, 2.393, 21.1], [6.198, 9.38, 23.39], [5.924, 4.763, 17.432], [10.009, 4.093, 21.572], [3.674, 9.379, 23.196], [3.711, 4.13, 25.152], [8.92, 5.88, 23.197], [2.419, 5.879, 24.782], [3.385, 9.367, 21.022], [5.748, 8.72, 13.158], [8.696, 9.35, 21.096], [2.419, 9.379, 24.78], [0.806, 0.64, 19.874], [8.962, 0.633, 25.144], [8.96, 7.63, 25.155], [7.668, 9.379, 24.778], [10.106, 7.72, 21.509], [10.336, 0.631, 23.677], [6.52, 4.129, 25.203], [3.67, 5.88, 23.195], [7.67, 2.382, 24.774], [3.71, 7.63, 25.15], [5.086, 0.631, 23.679], [6.523, 0.632, 25.203], [1.27, 4.129, 25.209], [3.461, 5.842, 21.072], [7.668, 5.879, 24.78], [1.337, 5.735, 15.674], [6.128, 4.267, 19.834], [1.273, 0.632, 25.203], [1.27, 7.633, 25.213], [6.52, 7.631, 25.206], [9.199, 6.026, 15.968], [4.833, 0.799, 21.322], [2.302, 0.634, 21.331], [5.082, 4.13, 23.678], [8.922, 9.377, 23.195], [4.825, 4.101, 21.476], [7.294, 9.251, 19.606], [0.948, 2.382, 23.39], [5.083, 7.628, 23.679], [4.423, 2.936, 19.177], [6.12, 7.614, 19.965], [7.344, 5.918, 19.559], [2.244, 4.174, 21.303], [5.365, 6.323, 16.815], [7.188, 5.264, 13.443], [9.282, 10.493, 16.916], [8.263, 2.725, 13.799], [0.788, 7.958, 14.527], [5.757, 6.681, 15.044], [1.923, 2.34, 19.584], [9.545, 8.7, 16.573], [1.964, 9.438, 19.51], [1.087, 3.852, 12.888], [3.604, 6.545, 16.95], [0.268, 0.69, 17.502], [6.852, 7.169, 13.466], [4.337, 2.201, 17.42], [8.168, 7.851, 14.263], [10.512, 7.099, 16.036], [2.021, 5.181, 17.362], [8.021, 10.967, 17.959], [2.948, 1.254, 17.137], [5.47, 0.902, 17.858], [9.968, 9.349, 19.451], [4.804, 9.307, 19.65], [3.216, 3.941, 17.014], [3.127, 2.534, 13.924], [6.974, 2.414, 19.658], [1.989, 10.722, 14.826], [0.858, 7.144, 17.666]]}, "run_times": ["melt and quench of 2 cells with the learned potential PET-MAD, 64 runs (171 atoms): 2,789 to 5,677 s each on 4 vCPUs (AMD EPYC, Intel Xeon).", "r²SCAN relaxation, 128 runs (171 atoms): 146 to 1,477 s each on 16 vCPUs (AMD EPYC, Intel Xeon).", "HSE06 single point, 4 runs (171 atoms): 483 to 1,180 s each on 16 vCPUs (AMD EPYC, Intel Xeon)."]}